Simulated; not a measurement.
{"formula": "GdAs", "space_group": "Fm-3m", "property": "relaxed structure and ground state", "method": {"name": "PBE+D3", "program": "dft", "in_general": "The crystal is relaxed with density functional theory in a plane-wave PAW code, using PBE+D3, with spin. That is PBE, a GGA functional, with the D3(BJ) correction for dispersion forces. DFT starts from a learned potential's guess (PET-MAD or PET-OMat) where that lies near the starting structure, and from the starting structure too where the guess goes far. A few collinear magnetic orders are tried wherever a moment survives, and the relaxation keeps the starting symmetry unless such an order lowers it. All this is at 0 K, for perfectly ordered crystals, without zero-point energy, spin–orbit coupling or a Hubbard U."}, "caution": "Some of these results are doubtful; see the notes after them.", "values": {"volume_Å3_per_atom": 24.53, "density_g_per_cm3": 7.86, "formation_energy_eV_per_atom": -1.569, "band_gap_eV": 0.0, "magnetic_order": "ferromagnetic", "net_spin_moment_μB_per_formula_unit": 6.99, "largest_atomic_spin_moment_μB": 6.94}, "structure": {"cell": {"a": 5.811}, "sites": [["Gd", "4a", 0, 0, 0], ["As", "4b", 0.5, 0.5, 0.5]], "relaxed_in": "PBE+D3", "starting_structure": "a measured one from the Crystallography Open Database", "before_relaxation": {"space_group": "Fm-3m", "cell": {"a": 5.854}, "sites": [["Gd", "4a", 0, 0, 0], ["As", "4b", 0.5, 0.5, 0.5]]}}, "measured": ["Measured at an unlisted temperature: a = 5.854 Å (Wyckoff, Crystal Structures, volume 1, 1963; COD 9008637). The relaxed volume is 2.2% smaller."], "notes_on_the_results": {"notes": ["Relaxed GdAs: space group Fm-3m, 2 atoms in the primitive cell, 24.53 Å³ per atom, 7.86 g/cm³", "Neighbours: Gd has 6 As at 2.91 Å [GdAs₆ octahedron]. As has 6 Gd at 2.91 Å.", "Formation energy: −1.569 eV per atom, from hcp Gd (space group P6_3/mmc, antiferromagnetic in PBE+D3, unlike the real metal) and grey As (space group R-3m).", "Magnetism: undecided, since the lowest states are too close to rank with confidence. One has opposed spins and no net moment, and the results here are for another, which is ferromagnetic, with a net moment of 6.99 μB per formula unit (μ₀M = 1.660 T). The moments within atomic spheres, whose radii are about 0.4 of each atom's shortest bond and so grow with it, are Gd 6.94, As −0.07 μB.", "This is the lowest state found from four collinear starts. On the structure relaxed from parallel spins, rougher runs with fewer k-points give the states these energies in meV per Gd, by the share of Gd–Gd pairs that are opposed: parallel, 0; half at 4.11 Å and all at 5.81 Å, +2.5; 2/3 at 4.11 Å and none at 5.81 Å, +3.3; 2/3 at 4.11 Å and 1/3 at 5.81 Å, +5.0. With each relaxed and with the full k-points, the best other state lies 2.3 meV per Gd higher.", "Band gap (PBE+D3): none, so it is a metal. Its electrons could fill whole bands, but these overlap the next by at least 1.22 eV. The density of states at the Fermi level, averaged over about 0.1 eV, is 0.10 per eV per atom. Its spin polarisation is 40%, in favour of the majority spin. It isn't a half-metal: the minority spin has a gap of 0.07 eV, but the Fermi level lies 0.20 eV above it."]}, "run_times": {"this_calculation": ["PBE+D3 single point, 6 runs (spin-polarised): from 3 s (2 atoms, 6×6×6 k-mesh) to 7 s (8 atoms, 432 k-points, light settings) on 4 vCPUs (AMD EPYC), summing to 24 s.", "PBE+D3 relaxation, 2 runs (2 atoms, spin-polarised, 4 steps): 6 s (12×12×12 k-mesh) and 7 s (16×16×16 k-mesh) on 4 vCPUs (AMD EPYC).", "PBE+D3 relaxation (4 atoms, 2,048 k-points, spin-polarised, 4 steps): 14 s on 16 vCPUs (AMD EPYC).", "PBE+D3 single point with band energies, 4 runs (2 atoms, 16×16×16 k-mesh, spin-polarised): from 6 s (bands at 145 k-points) to 7 s (bands at 5 k-points) on 4 vCPUs (AMD EPYC), summing to 25 s.", "s-dftd3, D3 dispersion energies at several volumes (2 atoms): 1 s on 4 vCPUs (AMD EPYC).", "Together these used 7.9 vCPU-minutes."]}}